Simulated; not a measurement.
{"film": "amorphous In–Ga–Zn oxide (In:Ga:Zn = 3:2:1)", "defect": "one F in place of an O", "series": "F atoms in place of O in amorphous In–Ga–Zn oxide (In:Ga:Zn = 3:2:1), from site to site", "method": "Plane-wave PAW DFT in our DFT code, at the one k-point (¼, ¼, ¼) and at the film's own fixed lattice. r²SCAN found the structures, with the middle of a smooth cutoff at 330 eV in the searches and then at 540 eV. HSE06, DD-PBE0 and HISS are single points at those structures, at 510 eV. DD-PBE0 has 1/ε∞ = 0.267 of exact exchange, by the film's calculated ε∞, and HISS is a double range-separated hybrid. An even number of electrons was relaxed without spin, and then tested for a lower magnetic state in r²SCAN, but not in the hybrids. \"HSE06, relaxed\" is no single point, but has each structure converged again in HSE06. At each charge DFT relaxed starting structures about the site. Where a first round of those gave a form of the wanted sort, with an even number of electrons, a learned potential proposed more. The lowest form of that sort was taken, which needn't be the lowest in the cell. Where hops were searched, it then settled, step by step, into any lower minimum that it reaches with its charge kept, either over less than 0.2 eV or, if that minimum is no hop away, by a way no higher than its lowest hop. The film wasn't annealed about it. At +1 it's the ion F⁻ at the chosen O's site, or within 2.5 Å of it. At −1, r²SCAN searched for a form that traps two further electrons on metals, of which one lies within 4.2 Å of that site or of the ion. Where there is none, or the level (+1/−1) lies over the conduction edge, it's a shallow donor as far as this search shows, and any such trap is at most metastable. Its starts had the ion at or beside its site, so that form and level are for an ion that has had no time to diffuse away. Parting into a neutral vacancy and a distant ion is often lower, and is estimated apart, where both were calculated. That adds the vacancy's formation energy to that of the added ion that is its cell's lowest in r²SCAN, with no interaction or barrier. Charge 0 wasn't searched, since all three traps of one electron that we tested gave it to the band in a larger cell. A formation energy has the Fermi level at the same method's conduction edge, counts F from ½F₂ and O from ½O₂ at rest, and has Kumagai and Oba's correction for a charge's images. A level (q/q′) is the Fermi level at which those charges' lowest forms tie. Unless they say otherwise, levels are counted from the same method's conduction edge in the perfect cell, with its atoms at rest, so a positive one is in the band. The valence edge is that cell's highest filled level, and a level under it means that the holes would rather be in the band. Two charges' forms may lie at different places, and what is calculated from both then includes the energy of that move. The edges are from a 2×2×2 mesh through Γ. Electrons that spread over more than a quarter of the atoms are the band's, and give no value. Atoms' charges and spins, lengths and harmonic wavenumbers are r²SCAN's, the last with all but the defect's own atoms held. A free energy adds the ideal gases, those atoms' modes and an O₂'s spin states, less the chosen O's three modes for each O of the film that those atoms include or replace, and no other change in the film's vibrations or edges. To see whether the glass itself had relaxed, each of r²SCAN's forms was undone and relaxed, which can miss a gain. A form one hop away wasn't, and may include one. It's the end of a hop that was recorded, and others may end lower. In, Ga and Zn count as bonded to O, F or N within 2.65, 2.35 and 2.5 Å, and to Cl within 0.35 more. Two anions are bonded within 2.1 Å, or 2.3 with Cl. A metal's count of O leaves out an added O₂. Its bond to O is broken or made if it passes that length by 0.15 Å on both sides. Coordinates are in Å from the middle of the defect's anions, or from the O that has most of a lone hole, as are a form's distances to the chosen site and to other forms. The film's change leaves out any atom that is added or taken out, with its bonds.", "film's_making": "The film is modelled by 8 cubic, periodic and stoichiometric cells of 174 atoms, with no surface and no hydrogen of their own. A learned potential cooled each from a melt, at 10 K/ps from 1,900 to 700 K, at no pressure. r²SCAN relaxed the cells to zero pressure, though a cube keeps a shear stress of about 1 GPa, and aged them: it put a vacancy (neutral, and +2) or a proton at each O, or a hydride beside each metal atom, relaxed, undid that and relaxed again, and kept any form that was over 0.04 eV lower with no O–O or metal–metal bond. A wider search can still find lower ones. A sputtered or ALD film isn't made so, and its structure may differ.", "known_errors": "At 30 sites of ten such defects in three compositions, r²SCAN's search was repeated with up to twice the starts and other random shakes. Of their 55 forms, 51 kept their energy within 0.05 eV. The other four differed by 0.3 to 0.5 eV (20 to 35% of r²SCAN's mean gap), two each way, so a search can miss a lower form. The two that fell were among the five traps beside F or Cl, so the level (+1/−1) may well be too high, there by 0.15 eV. In cells four times as large, relaxed again in r²SCAN at the lower cutoff and with no new search, 55 formation energies moved by 0.13 eV, and 39 levels by 0.12 (root mean squares; both about 9% of that gap). Those of charged added O, of two holes and of two trapped electrons moved by up to 0.5. At the same structures, 16 r²SCAN levels differed in VASP by 0.04 eV, and 47 formation energies by 0.08 (root mean squares; 3 and 6% of that gap). From each method's conduction edge, 27 two-electron levels of added O, and of N, F or Cl in an O's place, lay on average 0.60 eV higher in r²SCAN than in the RPA with G₀W₀'s edge, and 0.42 higher in HSE06 (20 and 14% of G₀W₀'s gap). DD-PBE0's and HISS's differed from the RPA's by 2 and 4% of it (root mean squares).", "lab_check": "No energy or level of this defect in an amorphous film was compared with a measurement, so those and their trends with composition are unchecked. In crystals, the enthalpies of making ZnF₂ and GaF₃ from their metals' oxides and F₂, with O₂ given off, were compared with measured ones, at 298 K and with r²SCAN's harmonic modes. HSE06's were 2.5% off (0.05 eV for each F; a root mean square), within our bar of 0.2 eV, r²SCAN's and DD-PBE0's 3%, and HISS's 6%. In crystalline In₂O₃ and ZnO, r²SCAN's search found no form that traps further electrons. That agrees with measured films of In₂O₃ and (Mg,Zn)O, in which F is a shallow donor, though most of their F gives no carrier. HSE06's gap of amorphous InGaZnO₄ is 21% under measured ones, and DD-PBE0's and HISS's are 8 to 9% over.", "cell": {"atoms": "In36 Ga24 Zn12 O102", "side_Å": 13.07, "film's_density_g/cm³": 6.15}, "site": "cell 1, site 159 (In2Ga2), an O that was chosen at random, apart from its cell's others", "that_O_in_the_perfect_film": {"its_metals_(and_how_many_O_each_has)": "Ga at 1.98 Å (5 O), Ga at 2.11 Å (5 O), In at 2.12 Å (5 O), In at 2.19 Å (6 O)", "Bader_charge_e": -1.3, "electron's_potential_energy_over_the_mean_at_O_eV": -0.21, "atoms_within_3.5_Å_of_it_xyz": "O 0.00 0.00 0.00; Ga 1.60 1.09 0.45; Ga 0.80 -1.53 1.22; In -0.34 -1.03 -1.82; In -1.32 1.70 -0.39; O 1.64 -0.02 2.04; O 0.22 -2.64 -0.25; O 0.52 2.59 0.55; O 2.34 0.62 -1.27; O -1.14 0.95 -2.49; O -0.70 -1.88 2.22; O -2.62 -1.57 -0.55; In -1.74 -2.93 0.71"}, "cell's_gap_eV": {"r²SCAN": 1.32, "HSE06": 2.41, "DD-PBE0": 3.26, "HISS": 3.31, "HSE06, relaxed": 2.5}, "calculated_static_permittivity_in_the_correction": 14.0, "charges": [{"charge": "+1", "starting_structures": "24", "it_is": "a fluoride ion", "its_anions": [{"atom": "F", "its_metals_(and_how_many_O_each_has)": "In at 2.18 Å (5 O), In at 2.20 Å (5 O), Ga at 2.24 Å (4 O)", "Bader_charge_e": -0.8}], "from_the_chosen_site_Å": 0.25, "film's_change": {"furthest_move": "Ga by 0.25 Å"}, "atoms_within_3.5_Å_xyz": "F 0.00 0.00 0.00; In -1.17 1.77 -0.49; In -0.22 -1.11 -1.89; Ga 1.91 1.09 0.45; Ga 1.16 -1.78 1.27; O 0.72 2.48 0.47; O 1.89 -0.15 1.83; O 0.50 -2.59 -0.30; O -0.91 0.87 -2.46; O 2.49 0.53 -1.26; O -2.32 -1.58 -0.63; O -0.43 -1.92 2.17; In -1.49 -2.95 0.67", "its_own_atoms'_wavenumbers_cm⁻¹": [362, 337, 196], "formation_energy_eV": {"r²SCAN": -1.08, "HSE06": -0.88, "DD-PBE0": -0.53, "HISS": -0.6, "HSE06, relaxed": -0.83}, "of_which_the_images'_correction_in_r²SCAN_eV": 0.1, "to_add_for_a_free_energy_eV": {"against": "1 bar of F₂ and 0.2 bar of O₂", "100 °C": -0.06}}, {"charge": "−1", "starting_structures": "42, of which 34 shared their charge with a band, or had no bond to hold it", "it_is": "a fluoride ion, with two electrons trapped near it", "its_anions": [{"atom": "F", "its_metals_(and_how_many_O_each_has)": "In at 2.19 Å (4 O), Ga at 2.19 Å (4 O), In at 2.26 Å (5 O)", "Bader_charge_e": -0.82}], "trapped_electrons": {"of_the_highest_filled_level": "In with 5 O has 23% (and gains 0.68 e)"}, "from_the_chosen_site_Å": 0.23, "film's_change": {"furthest_move": "O by 1.29 Å", "move_over_0.5_Å": "4 O and 3 In", "bonds_broken": "5 In–O and 1 Zn–O", "bonds_made": "3 In–O"}, "atoms_within_3.5_Å_xyz": "F 0.00 0.00 0.00; In -0.02 -0.96 -1.96; Ga 1.85 1.09 0.41; In -1.36 1.77 -0.38; Ga 1.15 -1.77 1.23; O 0.46 -2.54 -0.36; O 0.68 2.48 0.44; O 1.89 -0.16 1.80; O -0.94 0.94 -2.40; O 2.38 0.48 -1.31; O -0.39 -1.98 2.19; In -1.50 -2.89 0.67", "its_own_atoms'_wavenumbers_cm⁻¹": [332, 314, 204], "trapped_electrons'_Kohn–Sham_level_from_the_conduction_edge_eV": {"r²SCAN": 0.25, "HSE06": -0.06, "DD-PBE0": -0.74, "HISS": -0.29}, "formation_energy_eV": {"r²SCAN": 1.06, "HSE06": 1.05, "DD-PBE0": 0.74, "HISS": 0.94}, "of_which_the_images'_correction_in_r²SCAN_eV": 0.05, "to_add_for_a_free_energy_eV": {"against": "1 bar of F₂ and 0.2 bar of O₂"}}], "between_the_charges'_forms_in_r²SCAN_Å": {"+1 and −1": 0.1}, "levels_from_the_conduction_edge_eV": {"(+1/−1)": {"r²SCAN": 1.07, "HSE06": 0.96, "DD-PBE0": 0.63, "HISS": 0.77}}, "stablest_of_these_charges_at_the_conduction_edge,_before_any_hop": {"r²SCAN": "+1", "HSE06": "+1", "DD-PBE0": "+1", "HISS": "+1"}, "those_methods_agree_on_it": true, "formation_energy_of_this_site's_bare_vacancy,_before_any_settling_elsewhere,_by_charge_eV": {"+2": {"r²SCAN": 3.42, "HSE06": 3.5, "DD-PBE0": 4.25, "HISS": 4.38}, "0": {"r²SCAN": 3.62, "HSE06": 3.38, "DD-PBE0": 3.42, "HISS": 3.76, "HSE06, relaxed": 3.37}}, "energy_of_filling_it_from_½F₂,_with_electrons_at_the_conduction_edge_eV": {"from charge 0 to +1": {"r²SCAN": -4.69, "HSE06": -4.26, "DD-PBE0": -3.95, "HISS": -4.36, "HSE06, relaxed": -4.2}, "from charge +2 to +1": {"r²SCAN": -4.5, "HSE06": -4.38, "DD-PBE0": -4.78, "HISS": -4.98}}, "if_it_parts_into_that_vacancy_and_a_distant_ion": {"added_ions_compared_in_this_cell": 2, "formation_energy_of_the_lowest_at_−1_eV": {"r²SCAN": -3.15, "HSE06": -3.1, "DD-PBE0": -3.5, "HISS": -3.74, "HSE06, relaxed": -3.13}, "its_sum_with_the_neutral_vacancy's_eV": {"r²SCAN": 0.47, "HSE06": 0.28, "DD-PBE0": -0.08, "HISS": 0.02, "HSE06, relaxed": 0.24}, "that_sum_over_the_searched_form_at_−1_eV": {"r²SCAN": -0.6, "HSE06": -0.76, "DD-PBE0": -0.81, "HISS": -0.93}, "level_(+1/−1)_with_that_sum,_from_the_conduction_edge_eV": {"r²SCAN": 0.77, "HSE06": 0.58, "DD-PBE0": 0.22, "HISS": 0.31, "HSE06, relaxed": 0.54}}, "notes": ["At charge −1, in r²SCAN, HSE06 and HISS, the highest filled level lies over the conduction edge or within 0.3 eV of it, so in a larger cell the band may take its electrons.", "At charge −1, relaxing in HSE06 led to another structure, with a move of 0.7 Å, so that has no value.", "In r²SCAN, HSE06, DD-PBE0 and HISS it's a shallow donor here, unless the ion can leave its site behind, and this form at −1 is at most metastable."], "note_on_the_runs": "A run of rough relaxations has up to four, with the time of all and the steps of the longest.", "run_times": ["rough r²SCAN relaxations of a search, in our DFT code, 29 runs (174 atoms): 100 to 3,816 s each on 4 vCPUs (AMD EPYC, Intel Xeon).", "relaxations with a learned potential, and not DFT (174 atoms): 8 s on one shared H100.", "r²SCAN relaxation and single point, in our DFT code, 2 runs (174 atoms): 405 to 635 s each on 8 vCPUs (Intel Xeon).", "single points in HSE06, DD-PBE0, HISS, with the search for lower states, in our DFT code, 2 runs (174 atoms): 41 to 56 s each on one H100.", "HSE06 relaxation and single point, in our DFT code, 2 runs (174 atoms): 27 s each on one H100.", "r²SCAN force constants by finite differences, in our DFT code, 3 runs (174 atoms): 267 to 425 s each on 8 vCPUs (AMD EPYC, Intel Xeon).", "the molecule F₂ in each method, with its modes, in our DFT code (2 atoms): 270 s on 8 vCPUs (AMD EPYC).", "the molecule O₂ in each method, in our DFT code (2 atoms): 291 s on 8 vCPUs (AMD EPYC).", "rough r²SCAN relaxations of a search, in our DFT code (174 atoms): 8 s on one H200.", "r²SCAN relaxation and single point, in our DFT code (174 atoms): 12 s on one H200.", "single points in HSE06, DD-PBE0, HISS, with the search for lower states, in our DFT code (174 atoms): 38 s on one H200.", "HSE06 relaxation and single point, in our DFT code (174 atoms): 20 s on one H200.", "single points in r²SCAN, HSE06, DD-PBE0, HISS, with the search for lower states, in our DFT code (174 atoms): 121 s on one H200.", "single points in HSE06, with the search for lower states, in our DFT code (174 atoms): 51 s on one H200."]}